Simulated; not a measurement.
{"material": "amorphous Sn₅₅Zn₄₅ oxide", "nominal_atomic_percent": {"O": 60.78, "Sn": 21.57, "Zn": 17.65}, "how_its_cells_were_made": "The learned potential PET-MAD-S 1.6 cooled 6 melts of about 102 atoms (starting temperature 3200 to 3400 K) at 70 to 220 K/ps, with its pressure corrected to DFT's, to 45% of their starting temperature, and then to 300 K in a few ps. VASP, in r²SCAN+rVV10 without spin, then relaxed each glass's atoms and volume at 0 K. Springs kept the hot anions from pairing. So fast a quench leaves more disorder than a real glass has, and the composition may really crystallise or unmix.", "cell": "Number 1 of 6. One cell's values scatter about the glass's.", "atoms_in_the_cell": {"O": 62, "Sn": 22, "Zn": 18}, "structure": {"method": "A learned potential's quench, last relaxed in r²SCAN+rVV10 by our DFT code.", "cubic_cell_side_angstrom": 10.87, "positions_angstrom": {"O": [[0.14, 6.54, 10.11], [5.17, 2.88, 2.39], [3.58, 10.08, 1.9], [5.78, 6.6, 6.04], [1.71, 3.08, 8.7], [8.51, 6.31, 5.75], [9.44, 1.06, 0.22], [3.7, 4.68, 7.44], [9.6, 7.67, 7.77], [8.7, 1.0, 4.6], [8.27, 3.96, 10.77], [6.07, 0.02, 2.27], [2.13, 3.55, 3.13], [5.02, 3.99, 10.74], [9.25, 10.15, 2.01], [5.09, 6.15, 9.38], [2.51, 8.54, 9.19], [7.38, 10.47, 9.8], [6.87, 4.54, 7.98], [2.54, 0.65, 7.65], [1.5, 0.11, 10.33], [4.8, 7.81, 3.52], [7.01, 8.85, 0.99], [4.06, 5.41, 2.36], [1.33, 6.26, 7.8], [0.95, 10.83, 2.35], [6.43, 5.69, 1.23], [10.0, 1.5, 7.3], [5.98, 4.46, 4.35], [0.84, 3.71, 5.88], [9.73, 7.13, 1.88], [3.3, 1.3, 3.27], [4.55, 2.22, 8.72], [0.93, 9.22, 7.15], [10.11, 9.27, 9.86], [0.25, 6.55, 5.15], [0.38, 3.83, 0.34], [10.02, 4.65, 8.32], [1.35, 6.03, 2.55], [8.28, 3.34, 5.9], [3.86, 8.06, 6.87], [4.06, 10.3, 5.29], [8.04, 2.91, 2.26], [9.65, 8.69, 4.63], [4.19, 7.88, 0.72], [4.21, 0.03, 10.27], [2.15, 8.51, 4.11], [3.93, 2.68, 5.56], [10.51, 2.13, 2.75], [6.92, 8.3, 7.77], [2.95, 5.45, 4.82], [7.58, 6.92, 3.22], [6.37, 1.03, 7.18], [8.11, 7.02, 10.06], [8.78, 10.04, 7.23], [2.92, 2.13, 0.65], [6.85, 9.33, 5.13], [2.59, 5.31, 10.64], [6.36, 1.64, 0.26], [0.83, 0.02, 4.94], [1.19, 8.73, 0.81], [9.91, 4.72, 3.64]], "Sn": [[4.43, 5.94, 0.38], [9.47, 6.71, 3.84], [8.3, 8.85, 9.08], [0.99, 4.84, 9.4], [2.95, 9.37, 0.07], [1.02, 4.84, 4.25], [10.82, 10.35, 0.57], [8.26, 8.41, 6.17], [6.59, 3.56, 1.05], [8.23, 0.98, 6.56], [2.59, 10.39, 3.77], [9.64, 2.91, 1.01], [6.98, 4.96, 6.01], [2.77, 1.51, 9.54], [10.18, 0.18, 3.6], [5.1, 8.51, 5.34], [0.58, 8.02, 8.78], [4.52, 1.12, 1.54], [7.58, 0.01, 0.92], [7.88, 7.12, 1.18], [5.03, 4.18, 8.74], [4.07, 3.75, 3.88]], "Zn": [[8.86, 3.04, 4.02], [2.52, 3.23, 6.81], [2.97, 6.93, 3.29], [10.12, 3.33, 6.89], [5.83, 6.1, 3.28], [5.37, 7.23, 7.94], [0.68, 8.54, 5.36], [8.4, 5.23, 9.28], [0.64, 0.35, 6.97], [2.03, 4.45, 1.39], [4.7, 1.07, 6.15], [5.35, 9.0, 2.05], [0.59, 6.94, 1.06], [10.34, 6.02, 6.89], [1.62, 1.88, 2.22], [5.91, 0.83, 9.22], [2.88, 9.61, 7.53], [2.96, 6.26, 6.65]]}}, "density": {"method": "The volume that VASP's r²SCAN+rVV10 gave after the learned potential's quench.", "known_error": "It was 4% from the measured density (root mean square) in 45 oxide glasses and dense films.", "g_per_cm3": 6.18}, "thermal_conductivity": {"method": "Calculated by the harmonic theory of Allen and Feldman, in r²SCAN+rVV10 without spin, by our plane-wave PAW DFT code. That relaxed the cell's atoms again at its volume, to 0.003 eV/Å, and found its force constants by perturbation theory, at 500 eV and Γ. They were interpolated to 4×4×4 wavevectors, with the long-ranged forces of the Born charges. A mode's diffusivity sums its couplings to the others by the heat flux, and we gave that sum's delta function a Gaussian's standard deviation of 1 meV, which is four spacings of the lower half of the modes. The modes have Bose–Einstein statistics, and the structure is frozen at every temperature. Anharmonicity, the long free paths of sound waves, any electrons' heat and a film's interfaces are left out.", "known_error": "It usually reads low, and it failed its check on films. For about 55 bulk oxide glasses at room temperature, it gave a median 0.8 of the measured value, and 0.65 to 1.1 for eight in ten. About a quarter of those were measured as diffusivities, which we multiplied by our own heat capacities. For 19 oxide and nitride films the median was 0.8 too, but that range was 0.5 to 1.6, and it predicted the changes between one laboratory's films no better than assuming none. In–Zn and In–Ga–Zn oxides read 0.45 to 0.75, and no oxide of Hf or Zr could be checked. Other temperatures are nearly unchecked, and the cold values can be much lower still, as Si₃N₄'s was at 100 K.", "at_300_k_w_per_m_k": 0.783, "along_x_y_and_z_at_300_k_w_per_m_k": [0.816, 0.778, 0.756], "by_temperature_w_per_m_k": {"100 K": 0.43, "150 K": 0.571, "200 K": 0.668, "250 K": 0.736, "300 K": 0.783, "400 K": 0.84, "500 K": 0.872, "600 K": 0.89}}, "dielectric_response": {"method": "Perturbation theory in r²SCAN+rVV10 by our DFT code, on a shifted 2×2×2 mesh, with the ions' part from the harmonic modes at Γ. One soft mode can dominate that part in a cell.", "known_error": "These weren't themselves checked against measurements. In 356 oxide cells both constants were a median 2% above those of a method in VASP, whose static constant erred by about 25% against measured oxides. That one was 1.6 to 1.8 times too high for five of nine films with much La or Zr, and only 0.4 to 0.6 of the four highest measured constants, those of Nb₂O₅, SrTa₂O₆, LaLuO₃ and a bismuth borate.", "electronic_dielectric_constant": 4.21, "static_dielectric_constant": 14.2, "mean_born_charges_e": {"O": -2.06, "Sn": 4.0, "Zn": 2.19}}, "notes_on_the_results": {"remarks": ["1 of the 6 melts showed Bragg peaks at first, and ended amorphous only when cooled again, faster."]}, "run_times": ["r²SCAN+rVV10 relaxation, perturbation theory with a field and Allen–Feldman sums in our DFT code (102 atoms): 672 s on 16 vCPUs (AMD EPYC)."]}